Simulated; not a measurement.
{"formula": "Rb2Co2O3", "space_group": "Pnma", "property": "magnetic ground state among collinear orders", "method": {"name": "r²SCAN+U (U = 2.3 eV on Co)", "program": "dft", "known_error": "On oxides and halides with a U in our tests, it told rightly whether a magnet has a net moment or is an antiferromagnet in 158 of 184, missed measured ordered moments by 0.3 μB on average, and gave an order to 10 of 11 that really have none. Its competing phases and elements may have used any of our builds. Put on one zero, their energies agreed within 0.13 meV per atom in nine of ten, but about one magnetic run in fifty ended in another state."}, "notes": ["The moments are spins alone, and a site's is that within a sphere whose radius is about 0.4 of its atom's shortest bond.", "A label such as Co1 counts that element's sites, in the structure's order.", "In our tests on oxides, the gap in r²SCAN with a U missed measured ones by 0.5 eV on average, and was about as often too wide as too narrow."], "caution": "Some of these results are doubtful; see the notes after them.", "values": {"magnetic_order": "ferrimagnetic", "kind_of_order_is_decided_in_this_method": true, "net_moment_μB_per_formula_unit": 0.0, "site_moments_μB": {"Co1": 2.33, "Co2": -2.33, "O1": -0.08, "O2": 0.05}, "list_of_orders": [{"order": "the ground state's order (spins opposed in all of the Co1–Co2 pairs at 2.83 Å, all at 3.53 Å and all at 5.38 Å)", "energy_meV_per_magnetic_atom": -109}, {"order": "spins opposed in all of the Co1–Co2 pairs at 2.83 Å, all at 3.53 Å and none at 5.38 Å", "energy_meV_per_magnetic_atom": -109}, {"order": "spins opposed in half of the Co1–Co2 pairs at 2.83 Å, all at 3.53 Å and half at 5.38 Å", "energy_meV_per_magnetic_atom": -101}, {"order": "spins opposed in none of the Co1–Co2 pairs at 2.83 Å, all at 3.53 Å and all at 5.38 Å", "energy_meV_per_magnetic_atom": -93}, {"order": "parallel spins", "energy_meV_per_magnetic_atom": 0}]}, "structure": {"cell": {"a": 11.846, "b": 6.072, "c": 7.937}, "sites": [["Rb", "4c", 0.0607, 0.25, 0.1232], ["Rb", "4c", 0.38, 0.25, 0.9985], ["Co", "4c", 0.1473, 0.25, 0.7251], ["Co", "4c", 0.2674, 0.25, 0.4053], ["O", "4c", 0.1236, 0.25, 0.4862], ["O", "8d", 0.1448, -0.0103, 0.8385]], "relaxed_in": "r²SCAN+U (U = 2.3 eV on Co)", "starting_structure": "a measured one from the Crystallography Open Database"}, "ground_state": {"method": "r²SCAN+U", "program": "dft", "energy_above_hull_meV_per_atom": 17}, "notes_on_the_results": {"notes": ["By their coarse meshes of k-points, the list's energies can be several meV off.", "Learned potentials relaxed some other structures of this formula and put them higher, and DFT didn't calculate them, so one may still be lower.", "Its opposed Co moments are equal, as in an antiferromagnet, and it counts as ferrimagnetic only because no symmetry relates their sites. Spins are opposed in all of the Co1–Co2 pairs at 2.91 Å and in all at 3.50 Å. The pairs that O bridges at over 140° are Co–O–Co at 3.50 Å (144°), all opposed.", "This is the lowest state found from 54 collinear starts. The list's distances and energies, per Co, are from rougher runs with fewer k-points, on the structure relaxed from parallel spins. With the two compared states relaxed and with the full k-points, this state lies 120 meV per Co below parallel spins. The list leaves out further states, from −92 up.", "The electrons with a U may settle in several states, and this is the lowest that a search found in this cell."]}}